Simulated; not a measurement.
{"formula": "BaCu2V2O8", "space_group": "I-42d", "property": "lattice thermal conductivity", "of": {"temperature_K": 600}, "method": {"name": "the phonons' Boltzmann equation with three-phonon, four-phonon and isotope scattering but none by spins, and wave-like tunnelling between branches, on forces from r²SCAN", "program": "The DFT code, phono3py 4.13 and FourPhonon 1.3, with our own scripts for the force constants", "known_error": "In our test of r²SCAN near 300 K on 7 crystals with such strongly damped phonons, it was typically a factor of 1.4 from the measured value, and mostly too low. None of those was a metal or a magnet, or held hydrogen."}, "notes": ["The conductivity is a mean over directions, for the perfect lattice as it is at 0 K, whether or not that survives to this temperature.", "The force constants were fitted to the forces in 36 randomly displaced supercells, with Born charges found by perturbation theory with PBEsol+U, on the crystal as relaxed in that, with a U of 7 eV on Cu and 2.4 eV on V.", "The strongest bonds set the cubic forces' share, which says little of a loosely held atom.", "The carriers' medians are weighted by the heat that each mode carries, and that of the free path needn't be the product of the other two. These medians follow whichever modes still carry the heat, so more scattering can raise them.", "Branches are counted from the lowest at each wavevector.", "The phonons' mesh has 90 wavevectors, and a listed mode's share of the heat is that of all its equivalent wavevectors together. The modes nearest Γ also stand for the longer waves that the mesh misses, so their shares, and those of the lowest frequencies, depend on the mesh.", "Tunnelling between branches is in the conductivity, and is left out of the shares of the heat and of the medians.", "An element's sites are numbered in the order in which the structure lists them.", "The heat capacity and the diffusivity too are the vibrations' alone.", "Wavevectors q are in the reciprocal axes of the conventional cell.", "The remaining notes are on the crystal's structure and ground state.", "r²SCAN can choose the wrong magnetic order, or give one to a crystal that really has none."], "caution": "Some of these results are doubtful; see the notes after them.", "structure": {"cell": {"a": 12.83, "c": 8.095}, "sites": [["Ba", "4a", 0, 0, 0], ["Ba", "4b", 0, 0, 0.5], ["Cu", "16e", 0.1575, 0.176, 0.2568], ["V", "8d", 0.4481, 0.25, 0.125], ["V", "8d", 0.9016, 0.25, 0.125], ["O", "16e", 0.021, 0.663, 0.0321], ["O", "16e", 0.0244, 0.6594, 0.5245], ["O", "16e", 0.1285, 0.1832, 0.4887], ["O", "16e", 0.1728, 0.6768, 0.269]], "relaxed_in": "r²SCAN", "starting_structure": "a measured one from the Crystallography Open Database"}, "values": {"conductivity_W_per_m_K": 1.3, "conductivity_by_axis_W_per_m_K": {"a": 1.0, "b": 1.0, "c": 1.8}, "isotopically_pure_conductivity_W_per_m_K": 1.3, "conductivity_in_100_nm_grains_W_per_m_K": 1.2, "conductivity_by_axis_within_one_100_nm_grain_W_per_m_K": {"a": 0.97, "b": 0.97, "c": 1.7}, "frequency_below_which_heat_is_carried_in_100_nm_grains_cm-1": {"50%": 43, "90%": 271}, "percent_of_heat_by_the_lowest_three_branches_in_100_nm_grains": 66, "lattice_thermal_diffusivity_mm2_per_s": 0.43, "isochoric_heat_capacity_MJ_per_m3_K": 2.97, "heat_carriers": {"median_free_path_nm": 9.0, "median_speed_km_per_s": 2.2, "median_lifetime_ps": 4.5, "percent_of_heat_capacity_that_carries_half_the_heat": 0.36}, "frequency_below_which_heat_is_carried_cm-1": {"50%": 40, "90%": 242}, "percent_of_heat_by_frequency_cm-1": {"0 to 50": 62, "50 to 100": 18, "100 to 150": 4, "150 to 200": 4, "200 to 250": 3, "250 to 300": 2, "300 to 350": 1, "350 to 400": 2, "400 to 450": 1, "over 450": 5}, "percent_of_heat_by_branch": {"1": 26, "2": 28, "3": 17, "4": 2, "5": 0, "6": 1, "7 to 156": 26}, "modes_that_carry_the_most_heat": [{"branch": 2, "at": "q = (1/3, 0, 1/5)", "equivalent_wavevectors": 8, "frequency_cm-1": 33, "speed_km_per_s": 2.7, "lifetime_ps": 7.5, "percent_of_heat": 8.1}, {"branch": 3, "at": "q = (1/3, 0, 0)", "equivalent_wavevectors": 4, "frequency_cm-1": 37, "speed_km_per_s": 3.8, "lifetime_ps": 5.1, "percent_of_heat": 6.8}, {"branch": 2, "at": "q = (1/3, 0, 0)", "equivalent_wavevectors": 4, "frequency_cm-1": 26, "speed_km_per_s": 2.7, "lifetime_ps": 9.4, "percent_of_heat": 6.3}, {"branch": 1, "at": "q = (1/3, 0, 1/5)", "equivalent_wavevectors": 8, "frequency_cm-1": 31, "speed_km_per_s": 2.5, "lifetime_ps": 6.9, "percent_of_heat": 6.1}, {"branch": 3, "at": "q = (0, 0, 1/5)", "equivalent_wavevectors": 2, "frequency_cm-1": 42, "speed_km_per_s": 4.3, "lifetime_ps": 7.2, "percent_of_heat": 5.6}, {"branch": 1, "at": "q = (1/3, 0, 0)", "equivalent_wavevectors": 4, "frequency_cm-1": 19, "speed_km_per_s": 2.2, "lifetime_ps": 11, "percent_of_heat": 4.8}, {"branch": 1, "at": "q = (0, 0, 1/5)", "equivalent_wavevectors": 2, "frequency_cm-1": 26, "speed_km_per_s": 2.9, "lifetime_ps": 12, "percent_of_heat": 4.3}, {"branch": 2, "at": "q = (0, 0, 1/5)", "equivalent_wavevectors": 2, "frequency_cm-1": 26, "speed_km_per_s": 2.9, "lifetime_ps": 12, "percent_of_heat": 4.3}], "heat_capacity_weighted_anharmonic_linewidth_percent_of_frequency": 5.4, "cubic_forces_at_classical_thermal_displacements_percent_of_harmonic": 21, "four_phonon_percent_of_heat_carrying_phonons_scattering": 14, "tunnelling_percent_of_conductivity": 54}, "ground_state": {"method": "r²SCAN", "program": "dft", "energy_above_hull_meV_per_atom": 1, "magnetic_order": "antiferromagnetic"}, "notes_on_the_results": {"notes": ["The forces are those of the antiferromagnetic state that was calculated, at 0 K. Its spins then have less symmetry than the crystal, so the fit averages the force constants over their domains, and misses the harmonic forces by 0.2%. Heat that the spins carry is left out, and so is their scattering of phonons. That scattering would lower the lattice's part, above all where the spins are disordered. In our test at 300 K, MnF₂, MnO and MnTe, and NiO and Fe₂O₃ with a U, came out at 0.7 to 1.4 times their measured conductivities, but Cr₂O₃ at 3.4 times.", "The conductivity would be 8% higher without four-phonon scattering, and unchanged in the relaxation-time approximation.", "Our own correction for the longest sound waves, which phono3py's mesh samples poorly, gives 10% of the conductivity.", "The grains' walls are taken to scatter every phonon. The conductivity in grains includes 0.69 W/(m K) of tunnelling, which was calculated again with the walls' scattering added to the modes' widths. The values by axis within one grain include tunnelling.", "Tunnelling isn't calculated again for the mean values without four-phonon scattering and with one isotope of each element, but is held at 0.69 W/(m K).", "By the fitted force constants, the lowest optical mode at Γ is 47 cm⁻¹, with 48% of its kinetic energy on Ba (31% on Ba2 and 17% on Ba1), 21% on O, 20% on V (11% on V2) and 11% on Cu; and the lowest mode of the waves that double the cell, at q = (1/2, 1/2, 0), is 37 cm⁻¹, with 57% of its kinetic energy on Ba (30% on Ba2 and 27% on Ba1), 16% on O, 15% on Cu and 12% on V. Under 40 cm⁻¹ the fit can be off by tens of cm⁻¹, and can hide a weak instability. A mode can be low because its atoms are heavy, so these shares needn't show which atom is held most loosely.", "At 600 K its phonons are strongly damped. Heat then also shifts their frequencies, which is left out, and can change the value by a third or more.", "A separate calculation of its harmonic spectrum, by frozen waves, found no imaginary mode at its own wavevectors.", "The remaining notes are on the crystal's structure and ground state.", "Without a U, the gap in r²SCAN of a compound with moments on an open d shell can be several times too narrow."]}, "run_times": {"this_property": ["Drawing of randomly displaced supercells: 5 s on 4 vCPUs (Intel Xeon).", "r²SCAN single point, 40 runs (spin-polarised): from 68 s (208 atoms, 2 k-points) to 8.0 min (260 atoms, 2×2×2 k-mesh) on 16 vCPUs, summing to 2.2 h.", "PBEsol+U single point, 3 runs (52 atoms, spin-polarised): from 31 s (3×3×3 k-mesh) to 72 s (60 k-points) on 16 vCPUs (AMD EPYC), summing to 2.3 min.", "PBEsol+U search for the lowest filling of the orbitals (52 atoms, 2×2×2 k-mesh, spin-polarised, light settings): 2.5 min on 4 vCPUs (AMD EPYC).", "PBEsol+U relaxation (52 atoms, 3×3×3 k-mesh, spin-polarised, 6 steps): 78 s on 16 vCPUs (AMD EPYC).", "PBEsol+U single point with band energies, 2 runs (52 atoms, 60 k-points, spin-polarised): 2.0 min (bands at 50 k-points) and 3.0 min (bands at 76 k-points) on 16 vCPUs (AMD EPYC).", "PBEsol+U DFPT permittivity and Born charges with their ground state (52 atoms, 32 k-points, further k-points of its own for the field's response, spin-polarised): 5.0 min on 16 vCPUs (AMD EPYC).", "phono3py and FourPhonon, phonon Boltzmann transport with three-phonon scattering and randomly sampled four-phonon processes, after a fit of force constants to given forces (52 atoms, 90 three-phonon q-points): 8.1 min on 16 vCPUs (AMD EPYC).", "Together these used 40 vCPU-hours."]}}